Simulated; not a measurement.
{"formula": "KDyS2", "space_group": "R-3m", "property": "point defect", "of": {"defect": "interstitial H"}, "method": {"name": "r²SCAN+rVV10 supercell at one k-point, searched from several starting structures in PBEsol, corrected for its size, and set against HSE06's band edges", "program": "VASP 6.6.1, with our DFT code for the band edges and the permittivity, and pydefect 0.10.1 for the correction", "known_error": "Hydrogen's levels were 0.07 eV from measured ones on average in eight semiconductors, though in wide gaps it came out deep where a shallow state is also seen; formation energies were 0.5 eV off for Schottky and Frenkel pairs, nearly all in halides, and a like calculation of neutral oxygen vacancies was 0.8 eV off."}, "notes": ["Charges from +1 to −1 were calculated, in a supercell of 48 atoms whose images lie 11.1 Å apart. There, at one mean-value k-point, away from Γ, VASP relaxed ten defect structures with PBEsol, and then, with r²SCAN+rVV10, the best at each charge that the defect held. A relaxation stops, often at its first step in the second functional, once it is predicted to gain under 4 meV more in the first or 8 meV in the second, and that gain is counted. One that runs out of steps may have up to 50 meV left. The size correction (after Kumagai and Oba) uses a static permittivity of 6.9 to 13.2 by axis.", "H₂ is taken as no richer than at 1000 K and 1 bar, and all else is at 0 K. Steam and hydrogen's other gaseous compounds are counted only as solids at 0 K, so in a crystal that hydrogen reduces easily the true formation energy is higher.", "Only its likeliest places were calculated, so a lower one may have been missed. Only the nearest neighbours are listed, so longer bonds may be left out. HSE06 often makes so wide a gap too narrow, by a few tenths of an eV or, in the widest, by over 2 eV, so levels may lie further from one edge or both than is given, and one just inside the true gap may be missed. The edges' error also passes into the formation energies of charged states, and of those with a shallow or localised carrier.", "The remaining notes are on the crystal's structure and ground state.", "Dy is calculated as trivalent, with its 4f electrons held in the core, so their moment and levels are left out. Its PAW file is pslibrary's, regenerated with an added f projector that was set by agreement with VASP.", "The gap in r²SCAN+rVV10 is usually too narrow, but the 4f levels that are left out, above all Pr's and Tb's, can really lie inside a wide gap, and make the real one narrower still."], "caution": "The crystal's structure or ground state is in some doubt; see the notes after the results.", "values": {"host_band_gap_eV": 3.22, "stable_charges": [1, -1], "transition_levels": [{"charges": "+1/-1", "above_valence_band_eV": 2.07, "below_conduction_band_eV": 1.15}], "formation_energy_with_fermi_level_at_valence_band_top_eV": {"+1": 0.13, "-1": 4.27}, "formation_energy_with_fermi_level_in_mid_gap_eV": 1.74, "growth_for_these_energies": {"favours_the_defect": "most", "chemical_potentials_from_elements_at_0_K_eV": {"H": -0.71}, "in_equilibrium_with": ["H₂ gas at 1000 K and 1 bar"]}}, "structure": {"cell": {"a": 4.016, "c": 21.791}, "sites": [["K", "3a", 0, 0, 0], ["Dy", "3b", 0, 0, 0.5], ["S", "6c", 0, 0, 0.2347]], "relaxed_in": "r²SCAN+rVV10", "starting_structure": "a measured one from the Crystallography Open Database"}, "ground_state": {"method": "r²SCAN+rVV10", "program": "our DFT code", "energy_above_hull_meV_per_atom": 0, "magnetic_order_without_4f_moments": "none"}, "notes_on_the_results": {"notes": ["Aligned by the mean electrostatic potential, HSE06's valence-band top lies 0.36 eV below r²SCAN+rVV10's, and its conduction-band bottom 0.22 eV above r²SCAN+rVV10's, whose gap is 2.64 eV with the supercell's settings. The 4f electrons of Dy are held in the core, so any band edge, level or trapping that they would bring is left out. Unless it is said below, a deep level stays put while those edges move, so its depth changes by that edge's shift.", "The level (+1/−1) takes more than one electron at once (negative U), and there the charge 0 lies 0.26 eV higher with its electron self-trapped (and its self-interaction taken out).", "At a charge of +1, it has 1 S at 1.38 Å. At a charge of −1, it has 3 Dy at 2.22 Å and 4 S at 2.50 to 2.62 Å.", "The following capture's numbers are only for information, and aren't settled, since one of its two states is never stable. At a charge of 0 the defect can capture a hole from the valence-band top, which frees 2.33 eV. The atoms then move, by 3.8 amu^½ Å in mass-weighted distance, and give 1.53 eV to phonons, so the emission peaks at 0.80 eV. Of that relaxation, 0.21 eV is the correction for the cell's size, mostly for the ions' polarisation beyond it. The motion and its forces are only those within the cell. By the forces that set off that motion, the phonons' mean energy is 80 meV, and so the Huang–Rhys factor is 19. That makes the band 0.82 eV wide at half its height in the cold, and 0.86 eV at 300 K. The two states' parabolas cross 0.10 eV up, which is the classical barrier to capture without light. Any error in HSE06's gap passes into these energies. This capture is at the level (+1/0), 2.33 eV above the valence-band top and 0.88 eV below the conduction-band bottom. That isn't among the levels above, since the state at a charge of 0 misses being stable by 0.26 eV where it comes nearest. In that state the electron traps itself. 26% of its orbital is on one S, with 19% on one H, 16% in all on two Dy and 8% on another S nearby. The first S's bond to H, of 1.38 Å, lengthens by 0.40 Å, its 3 bonds to Dy, of 2.94 to 3.00 Å, shorten by between 0.09 and 0.23 Å, and its 3 bonds to K, of 3.19 Å, shorten by between 0.01 and 0.07 Å.", "With the Fermi level at the valence-band top, the formation energy is 2.46 eV at a charge of 0. By these runs that charge is never stable.", "The remaining notes are on the crystal's structure and ground state.", "Learned potentials relaxed some other structures of this formula and put them higher, and DFT didn't calculate them, so one may still be lower."]}, "run_times": {"this_property": ["Our DFT code, r²SCAN single point, 2 runs (4 atoms): 6 s (108 k-points) and 8 s (400 k-points) on 4 vCPUs (AMD EPYC).", "Our DFT code, r²SCAN single point with band energies, 3 runs (4 atoms): from 6 s (108 k-points, bands at 8 k-points) to 8 s (108 k-points, bands at 68 k-points) on 4 vCPUs (AMD EPYC), summing to 20 s.", "Our DFT code, HSE06 single point (4 atoms, 108 k-points): 11 s on 16 vCPUs (AMD EPYC).", "Our DFT code, r²SCAN DFPT Γ-point phonons, permittivity and Born charges with their ground state (4 atoms, 108 k-points, 256-point k-mesh for the field's response in a reduced basis, 400-point k-mesh for the sum of the electric susceptibility): 2.8 min on 4 vCPUs (AMD EPYC).", "pydefect, finite-size charge corrections, 14 runs: 2 to 3 s each on 4 vCPUs (AMD EPYC), summing to 29 s.", "Its runs, timed or not, include those on the perfect crystal, and any on an element, but not those behind its hull of competing phases."]}}